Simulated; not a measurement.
{"formula": "La2Fe2Si2C", "space_group": "C2/m", "property": "a calculation that gave no result", "of": {"calculation": "a slab", "settings": {"faces": 3, "most_electrons": 2100, "hybrid_electrons": 1200, "states": true, "thickness": 12, "hybrid": false}, "face": "(1 0 0)", "cut": "2 of 3"}, "method": {"name": "a slab, for the crystal as relaxed in r²SCAN", "program": "dft"}, "notes": ["The remaining notes are on the crystal's structure and ground state.", "r²SCAN can give a metal moments that are too large, or that the real one lacks, and can choose the wrong order."], "caution": "The crystal's structure or ground state is in some doubt; see the notes after the results.", "structure": {"cell": {"a": 11.236, "b": 4.085, "c": 7.198, "beta": 128.99}, "sites": [["La", "4i", 0.4443, 0, 0.7014], ["Fe", "4i", 0.19, 0, 0.0863], ["Si", "4i", 0.1864, 0, 0.7555], ["C", "2a", 0, 0, 0]], "relaxed_in": "r²SCAN", "starting_structure": "a calculated one from the Materials Project"}, "ground_state": {"method": "r²SCAN", "program": "dft", "energy_above_hull_meV_per_atom": 0, "magnetic_order": "antiferromagnetic"}, "notes_on_the_results": {"notes": ["The slab of (1 0 0) gave no values. A run needed more time or memory than it was given.", "The remaining notes are on the crystal's structure and ground state.", "In its magnetic order, a distortion strains the crystal by up to 0.6% and shifts atoms by up to 0.04 Å, which is averaged out in the structure that is given."]}, "run_times": {"this_calculation": ["The learned potential PET-OMat, first guess at the structure, which DFT may not use (14 atoms): 9 s on 4 vCPUs (Intel Xeon).", "The learned potential PET-OMat, screening and relaxations of candidate slabs, 4 runs: from 51 s (at most 96 atoms, 1 face) to 4.3 min (at most 96 atoms, 14 faces) on 16 vCPUs (AMD EPYC), summing to 7.4 min.", "r²SCAN relaxation in a fixed cell, 4 runs (spin-polarised, cell with vacuum): from 71 s (28 atoms, 35 k-points, 4 steps) to 10 min (42 atoms, 30 k-points, 8 steps) on 16 vCPUs (AMD EPYC), summing to 17 min.", "r²SCAN single point, 7 runs (spin-polarised): from 65 s (14 atoms, 840 k-points) to 5.0 min (42 atoms, 56 k-points, cell with vacuum) on 16 vCPUs (AMD EPYC), summing to 15 min.", "r²SCAN relaxation in a fixed cell, unfinished (84 atoms, 15 k-points, spin-polarised, cell with vacuum): 9.4 h on 16 vCPUs (AMD EPYC).", "Together these used 161 vCPU-hours."]}}